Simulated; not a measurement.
{"material": "amorphous SiO₂/largely crystalline HfO₂ with an oxide layer of 75% Gd and 25% Be", "family": "dipole layers between amorphous silica and largely crystalline hafnia", "design": {"dopant": "Be", "codopant": "Gd", "share": 75}, "added_cations_1e14_per_cm2": {"Be": 1.81, "Gd": 5.44}, "method": "Learned potentials made this structure. NEP89 quenched the two films, and PET-MAD relaxed them, and then, with every mass set to 25 u, melted the middle of the stack at 5000 K, held it at 3200 K for 4.5 ps, cooled it to 1400 K in 9 ps and then to 100 K, and relaxed it. r²SCAN in VASP at 420 eV (PAW, Γ point, dipole correction) then relaxed it for up to 12 steps, towards 0.12 eV/Å. Atoms tagged 0 stayed where the potentials put them, and those tagged 2 moved as one body. A threshold shift is the vacuum step of a blank, which is the same stack with a layer of HfO₂, less this stack's. The learned potential is poor for open 4f shells, so it melted Y in place of Gd, and only the DFT relaxation tells the two apart. There Gd is trivalent, with its 4f electrons held in the core, so their levels are left out of the gap. Our DFT code has no PAW file of Eu, Gd or Yb with 4f in the core, so VASP calculated these cells. The undoped ones are our DFT code's.", "check_against_measurements": "This method missed its check: for six elements, differences between mean shifts were 0.32 V off, where 0.25 was allowed and predicting no change gives 0.44. That supports a large change's direction, and not its size. The other quantities are unchecked. No measured shift was compared for Be. Measured with Gd alone, in other stacks: about −0.35 V from a cap of unknown dose, though +0.11 V without the gate's silicon overlayer (Caraveo-Frescas et al., Applied Physics Letters, 2012).", "limits": "There is no silicon channel, gate metal or fixed charge, and the layer was put at the interface by hand. The potentials have no explicit long-range electrostatics. PET-MAD's energies favour large dipoles more than r²SCAN's do, so it probably exaggerates differences between layers. The slab's free faces can set its gap. The melt's height is fixed by an assumed volume for each oxide, which the added thickness mostly repeats.", "note": "This is one small glass. Its step scatters from glass to glass by 0.6 to 1.2 V, depending on the layer, so only the mean of many is a prediction. A state's shares are of its weight inside VASP's PAW spheres, and another division would give other shares.", "zero_of_the_shifts": "The blank only adds HfO₂ to HfO₂, which should shift nothing, yet its vacuum step lies 0.26 ± 0.05 V from that of the stack with no layer, for an unknown cause. So the zero of these shifts is unsure by about that much, and those from the blank were mostly more negative than the measured ones.", "threshold_shift_of_all_cells_V": {"mean": -0.339, "standard_error": 0.062, "cells": 125, "mean_from_the_stack_with_no_layer": -0.072}, "r2SCAN": {"vacuum_step_hafnia_less_silica_eV": -1.867, "slab_gap_eV": 3.638, "highest_filled_state_shares": {"Si": 0.0, "O": 0.89, "Hf": 0.0, "Be": 0.0, "Gd": 0.1}, "lowest_empty_state_shares": {"Si": 0.0, "O": 0.15, "Hf": 0.85, "Be": 0.0, "Gd": 0.0}, "threshold_shift_V": 0.026, "largest_force_left_eV_per_angstrom": 0.262, "dopants": {"Be": {"effective_coordination_number": 3.45, "oxygen_bond_angstrom": 1.642, "share_of_its_oxygens_on_Si": 0.71, "share_of_its_oxygens_on_Hf": 0.43}, "Gd": {"effective_coordination_number": 5.11, "oxygen_bond_angstrom": 2.277, "share_of_its_oxygens_on_Si": 0.63, "share_of_its_oxygens_on_Hf": 0.44}}, "Si_O_Si_bridges": 38, "oxygens_on_one_Si": 20, "O_O_bonds": 0}, "structure_from_the_learned_potentials": {"cell_angstrom": [10.5, 10.5, 29.0], "elements": "Si O O O O Si Si O O O Si O Si O O Si Si O Si Si O O O O O O O Si O O Si O O O O O O O Si O Si Si O O Si O Si O O O O Si O O O O Si O O O Si O O Si O O Si O O Si Si Si O O O O Hf O O Hf Hf O O O O O Hf O O O O O Hf O O O Hf O O O O O O Hf O O Hf Hf Hf O O O O O Hf O O Hf Hf Hf O O Hf O O Hf O O O O Hf Hf O O Hf O Hf O Hf Hf O Hf Hf O Be Gd O Gd O Gd Gd O O Gd O Gd O O Be O O O O", "tags": "1111101001001000110101010100110100111100100110101001001000011110010110111121112112111211121211222122111121221212211111122222212121221122221222221111111111111111111", "positions_angstrom": [[6.017, 3.446, 11.511], [6.07, 6.997, 11.487], [1.384, 9.22, 12.243], [7.068, 9.638, 12.088], [6.075, 3.833, 13.065], [1.683, 9.349, 5.986], [9.193, 6.787, 9.731], [3.358, 4.165, 8.582], [4.925, 0.256, 5.744], [8.318, 8.051, 10.349], [9.61, 0.079, 6.17], [5.833, 0.377, 8.211], [3.88, 1.486, 11.438], [0.012, 7.313, 8.862], [5.95, 8.423, 5.414], [5.747, 9.278, 8.48], [8.535, 2.442, 10.067], [1.957, 4.36, 12.956], [7.364, 8.308, 6.258], [8.278, 0.268, 12.254], [2.105, 6.207, 7.83], [8.848, 4.118, 13.012], [8.967, 1.576, 5.992], [9.79, 3.299, 10.529], [4.511, 8.769, 7.535], [3.984, 6.477, 9.587], [7.072, 8.589, 7.842], [4.584, 9.181, 5.941], [7.808, 1.526, 13.307], [3.361, 10.415, 11.412], [1.116, 0.447, 8.291], [5.492, 1.85, 11.469], [8.209, 4.13, 6.683], [3.106, 8.949, 5.263], [8.213, 7.157, 13.273], [1.472, 6.91, 12.967], [8.453, 0.981, 10.808], [5.741, 8.953, 10.034], [8.014, 2.541, 6.915], [8.266, 6.064, 8.583], [6.904, 8.386, 11.053], [0.682, 6.831, 7.458], [0.907, 7.991, 6.38], [1.154, 1.374, 11.902], [4.789, 6.126, 10.939], [1.533, 2.036, 8.276], [8.399, 0.004, 17.701], [8.243, 2.182, 8.486], [1.853, 5.431, 10.543], [2.145, 10.183, 7.298], [6.48, 2.259, 6.507], [1.616, 10.499, 11.307], [10.131, 0.107, 7.728], [10.202, 5.732, 6.802], [9.5, 10.069, 12.942], [7.892, 6.78, 6.089], [8.597, 5.654, 7.033], [3.987, 2.076, 7.316], [8.492, 9.428, 5.851], [9.56, 5.908, 11.01], [2.132, 5.699, 12.16], [3.717, 6.402, 12.178], [5.047, 4.544, 10.826], [5.31, 1.259, 6.948], [0.48, 10.253, 5.292], [3.407, 2.074, 10.025], [3.064, 2.584, 8.514], [1.226, 10.297, 9.761], [1.722, 6.654, 17.177], [2.675, 5.5, 9.149], [1.725, 8.072, 16.325], [8.593, 2.866, 14.018], [8.33, 3.101, 18.036], [5.062, 2.754, 18.458], [1.933, 9.304, 21.923], [7.227, 0.729, 16.86], [4.777, 9.138, 15.989], [5.313, 6.513, 18.934], [8.932, 9.304, 21.922], [2.029, 9.69, 19.272], [1.867, 6.226, 19.199], [3.683, 8.977, 23.736], [0.278, 7.932, 15.568], [4.889, 9.957, 14.202], [0.444, 4.928, 20.123], [1.929, 1.331, 21.722], [6.638, 2.785, 16.992], [10.32, 2.49, 19.553], [3.433, 4.884, 20.073], [5.432, 4.052, 21.922], [8.439, 6.548, 18.737], [8.933, 4.056, 21.925], [5.118, 8.372, 19.781], [3.571, 1.975, 12.957], [3.682, 1.285, 23.676], [0.181, 6.537, 23.686], [3.684, 10.416, 22.205], [2.993, 8.277, 15.309], [7.183, 6.536, 23.681], [1.934, 4.055, 21.92], [0.171, 10.187, 20.064], [6.238, 4.816, 17.414], [3.861, 10.021, 20.117], [5.357, 4.556, 19.33], [0.185, 3.726, 23.735], [7.06, 8.438, 20.267], [5.432, 7.831, 23.312], [0.181, 10.418, 22.206], [9.841, 6.816, 17.175], [7.181, 3.726, 23.737], [3.023, 7.801, 19.472], [0.182, 8.979, 23.735], [8.93, 1.332, 21.725], [10.166, 4.908, 17.587], [6.667, 6.847, 17.363], [1.975, 2.182, 15.864], [2.114, 3.666, 18.148], [9.034, 4.442, 19.289], [8.928, 8.502, 19.757], [8.932, 7.832, 23.312], [8.934, 6.583, 21.728], [3.684, 6.535, 23.684], [5.432, 2.58, 23.311], [5.43, 1.331, 21.725], [0.182, 1.285, 23.678], [3.421, 1.99, 17.222], [7.18, 8.977, 23.736], [7.178, 4.656, 20.141], [5.43, 6.579, 21.728], [8.27, 6.355, 16.079], [8.932, 2.58, 23.311], [1.931, 7.833, 23.315], [7.509, 3.296, 15.177], [0.268, 7.562, 19.166], [0.183, 5.17, 22.213], [5.433, 9.302, 21.92], [3.683, 5.169, 22.21], [7.183, 1.284, 23.682], [1.711, 2.943, 19.913], [7.183, 5.167, 22.21], [1.931, 6.583, 21.731], [1.932, 2.58, 23.308], [7.184, 10.418, 22.208], [3.682, 3.726, 23.735], [9.792, 0.927, 19.348], [7.18, 5.719, 14.182], [5.702, 8.705, 17.855], [5.524, 1.703, 13.971], [1.714, 9.28, 17.379], [0.11, 2.726, 16.946], [10.082, 8.038, 13.298], [2.26, 1.245, 18.902], [9.846, 0.761, 17.606], [3.246, 8.539, 13.033], [8.313, 0.108, 19.364], [1.497, 2.478, 13.675], [4.922, 2.487, 15.856], [5.764, 7.263, 15.617], [9.402, 4.446, 11.492], [8.626, 8.84, 17.636], [7.314, 3.415, 10.596], [9.975, 2.502, 14.769], [3.995, 0.14, 16.966]]}, "structure_after_r2SCAN": {"cell_angstrom": [10.5, 10.5, 29.0], "elements": "Si O O O O Si Si O O O Si O Si O O Si Si O Si Si O O O O O O O Si O O Si O O O O O O O Si O Si Si O O Si O Si O O O O Si O O O O Si O O O Si O O Si O O Si O O Si Si Si O O O O Hf O O Hf Hf O O O O O Hf O O O O O Hf O O O Hf O O O O O O Hf O O Hf Hf Hf O O O O O Hf O O Hf Hf Hf O O Hf O O Hf O O O O Hf Hf O O Hf O Hf O Hf Hf O Hf Hf O Be Gd O Gd O Gd Gd O O Gd O Gd O O Be O O O O", "tags": "1111101001001000110101010100110100111100100110101001001000011110010110111121112112111211121211222122111121221212211111122222212121221122221222221111111111111111111", "positions_angstrom": [[6.066, 3.287, 11.408], [6.025, 6.958, 11.457], [1.48, 8.895, 12.011], [7.105, 9.655, 12.032], [6.039, 3.629, 12.967], [1.683, 9.349, 5.986], [9.202, 6.768, 9.719], [3.358, 4.165, 8.582], [4.925, 0.256, 5.744], [8.34, 8.015, 10.365], [9.61, 0.079, 6.17], [5.833, 0.377, 8.211], [3.943, 1.31, 11.315], [0.012, 7.313, 8.862], [5.95, 8.423, 5.414], [5.747, 9.278, 8.48], [8.662, 2.359, 10.04], [2.05, 4.093, 12.844], [7.364, 8.308, 6.258], [8.441, 0.145, 12.117], [2.105, 6.207, 7.83], [8.851, 4.069, 12.985], [8.967, 1.576, 5.992], [9.901, 3.255, 10.501], [4.511, 8.769, 7.535], [3.986, 6.45, 9.596], [7.072, 8.589, 7.842], [4.584, 9.181, 5.941], [7.975, 1.41, 13.118], [3.425, 10.246, 11.236], [1.116, 0.447, 8.291], [5.552, 1.698, 11.264], [8.209, 4.13, 6.683], [3.106, 8.949, 5.263], [8.016, 7.158, 13.099], [1.565, 6.655, 12.973], [8.667, 0.852, 10.678], [5.776, 8.92, 10.031], [8.014, 2.541, 6.915], [8.266, 6.064, 8.583], [6.918, 8.333, 11.078], [0.682, 6.831, 7.458], [0.907, 7.991, 6.38], [1.21, 1.085, 11.901], [4.846, 5.987, 10.87], [1.533, 2.036, 8.276], [8.315, -0.417, 17.502], [8.243, 2.182, 8.486], [1.84, 5.366, 10.52], [2.145, 10.183, 7.298], [6.48, 2.259, 6.507], [1.694, 10.264, 11.207], [10.131, 0.107, 7.728], [10.202, 5.732, 6.802], [9.598, 9.834, 12.804], [7.892, 6.78, 6.089], [8.597, 5.654, 7.033], [3.987, 2.076, 7.316], [8.492, 9.428, 5.851], [9.583, 5.886, 11.02], [2.206, 5.469, 12.132], [3.807, 6.075, 12.157], [5.234, 4.451, 10.635], [5.31, 1.259, 6.948], [0.48, 10.253, 5.292], [3.39, 2.033, 10.005], [3.064, 2.584, 8.514], [1.22, 10.19, 9.689], [1.636, 6.271, 16.953], [2.675, 5.5, 9.149], [1.624, 7.697, 16.106], [8.631, 2.742, 13.908], [8.255, 2.692, 17.894], [5.026, 2.365, 18.296], [1.879, 8.912, 21.674], [7.143, 0.309, 16.653], [4.734, 8.779, 15.904], [5.247, 6.116, 18.741], [8.877, 8.912, 21.673], [2.004, 9.339, 19.014], [1.786, 5.844, 18.953], [3.629, 8.586, 23.487], [0.184, 7.534, 15.338], [4.886, 9.619, 14.14], [0.391, 4.508, 19.906], [1.875, 0.94, 21.473], [6.596, 2.404, 16.83], [10.281, 2.086, 19.339], [3.374, 4.508, 19.856], [5.378, 3.661, 21.673], [8.344, 6.147, 18.511], [8.879, 3.664, 21.676], [5.055, 7.964, 19.585], [3.699, 1.706, 12.868], [3.628, 0.893, 23.427], [0.127, 6.146, 23.437], [3.63, 10.025, 21.956], [2.949, 7.971, 15.188], [7.128, 6.144, 23.432], [1.879, 3.664, 21.671], [0.14, 9.79, 19.831], [6.152, 4.41, 17.231], [3.815, 9.615, 19.908], [5.294, 4.167, 19.138], [0.131, 3.334, 23.486], [6.999, 8.01, 20.055], [5.378, 7.44, 23.063], [0.127, 10.027, 21.957], [9.763, 6.439, 16.955], [7.127, 3.334, 23.488], [2.952, 7.422, 19.18], [0.127, 8.588, 23.486], [8.876, 0.94, 21.476], [10.087, 4.537, 17.411], [6.592, 6.431, 17.198], [1.977, 1.717, 15.78], [2.084, 3.286, 17.961], [8.969, 4.06, 19.08], [8.854, 8.071, 19.547], [8.877, 7.44, 23.063], [8.879, 6.192, 21.479], [3.63, 6.144, 23.435], [5.378, 2.189, 23.062], [5.376, 0.939, 21.476], [0.128, 0.894, 23.429], [3.419, 1.552, 17.101], [7.126, 8.586, 23.487], [7.119, 4.291, 19.924], [5.376, 6.187, 21.479], [8.174, 5.984, 15.891], [8.878, 2.189, 23.062], [1.877, 7.441, 23.066], [7.472, 2.929, 15.06], [0.162, 7.086, 18.97], [0.128, 4.779, 21.964], [5.379, 8.911, 21.67], [3.629, 4.778, 21.961], [7.129, 0.893, 23.433], [1.655, 2.579, 19.718], [7.129, 4.776, 21.961], [1.877, 6.192, 21.482], [1.878, 2.189, 23.058], [7.129, 10.027, 21.959], [3.628, 3.335, 23.486], [9.738, 0.512, 19.117], [7.051, 5.596, 13.989], [5.698, 8.307, 17.694], [5.685, 1.312, 13.799], [1.502, 8.876, 17.188], [0.089, 2.332, 16.816], [10.055, 7.725, 12.997], [2.205, 0.879, 18.735], [9.756, 0.347, 17.408], [3.329, 8.255, 12.911], [8.241, -0.321, 19.169], [1.611, 2.22, 13.641], [4.914, 1.938, 15.726], [5.667, 6.918, 15.47], [9.418, 4.377, 11.454], [8.571, 8.421, 17.435], [7.467, 3.286, 10.669], [10.02, 2.363, 14.63], [3.834, -0.363, 16.989]]}, "run_times": ["melt and quench of 2 cells with the learned potential PET-MAD, 64 runs (163 atoms): 2,070 to 7,181 s each on 4 vCPUs (AMD EPYC, Intel Xeon).", "r²SCAN relaxation in VASP, 127 runs (163 atoms): 736 to 7,932 s each on 16 vCPUs (AMD EPYC, Intel Xeon).", "HSE06 single point in VASP, 4 runs (163 atoms): 1,262 to 3,246 s each on 16 vCPUs (AMD EPYC)."]}